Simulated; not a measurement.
{"series": "Exchange of X in WX4 with SiH4, giving the hydride and SiH3–X, in the gas", "what_changes": "the ligand X", "about": "These values are gathered from the members' own records, and the series may have further members that aren't given here. A pair of members is compared in the methods that have both. The methods disagree on it if two put it in opposite orders, each by more than any stated margin, and it's otherwise too close to tell if one is within that margin. Signs are counted likewise. A percentage is null where the mean size is within the margin. Agreement between methods doesn't show that they're right.", "quantities": [{"quantity": "the reaction's enthalpy at 298 K, in kJ/mol", "methods_and_checks": ["Single points, in Gaussian bases, on PBE0-D3(BJ) structures, with shared vibrational and spin–orbit terms. CCSD(T) is in a triple-zeta basis, with MP2's correction to quadruple zeta. A member may never have been made. The check that follows covers only the members that are marked as within it. On 30 measured exchange enthalpies (nearly all the mean, per ligand, of replacing all of a centre's halides, methyls or hydrides with HF or water), ωB97M-V is off by a mean of 5 kJ/mol (11%), and passes the marks that were set beforehand."], "members": [{"member": "WF4 (X = F)", "note": "In ωB97M-V, the saddle is a mixture of spins (⟨S²⟩ is 0.43, against 0.00 for a pure singlet), and its energy isn't corrected for that.", "ωB97M-V": -2.0, "PBE0-D3(BJ)": -10.6, "r²SCAN-D4": 5.6, "ωB97M(2)": 12.6, "CCSD(T)": 5.1}, {"member": "WCl4 (X = Cl)", "ωB97M-V": 15.1, "PBE0-D3(BJ)": 23.0, "r²SCAN-D4": 28.8, "ωB97M(2)": 22.1, "CCSD(T)": 18.4}, {"member": "WBr4 (X = Br)", "ωB97M-V": 28.8, "PBE0-D3(BJ)": 36.7, "r²SCAN-D4": 42.2, "ωB97M(2)": 40.6, "CCSD(T)": 36.0}], "agreement": {"margin": 4.0, "all methods": {"on_each_member's_sign": {"agree": 2, "disagree": 1}, "on_each_pair's_order": {"agree": 3, "disagree": 0}}, "PBE0-D3(BJ) against ωB97M-V": {"on_each_member's_sign": {"agree": 2, "disagree": 0, "too_close_to_tell": 1}, "on_each_pair's_order": {"agree": 3, "disagree": 0}, "mean_difference": 2.4, "mean_absolute_difference_as_percent_of_the_mean_size": 53.2, "mean_absolute_difference_in_changes_between_members_as_percent_of_their_mean_size": 53.6}, "r²SCAN-D4 against ωB97M-V": {"on_each_member's_sign": {"agree": 2, "disagree": 0, "too_close_to_tell": 1}, "on_each_pair's_order": {"agree": 3, "disagree": 0}, "mean_difference": 11.6, "mean_absolute_difference_as_percent_of_the_mean_size": 75.6, "mean_absolute_difference_in_changes_between_members_as_percent_of_their_mean_size": 19.8}, "ωB97M(2) against ωB97M-V": {"on_each_member's_sign": {"agree": 2, "disagree": 0, "too_close_to_tell": 1}, "on_each_pair's_order": {"agree": 3, "disagree": 0}, "mean_difference": 11.1, "mean_absolute_difference_as_percent_of_the_mean_size": 72.8, "mean_absolute_difference_in_changes_between_members_as_percent_of_their_mean_size": 24.7}, "CCSD(T) against ωB97M-V": {"on_each_member's_sign": {"agree": 2, "disagree": 0, "too_close_to_tell": 1}, "on_each_pair's_order": {"agree": 3, "disagree": 0}, "mean_difference": 5.87, "mean_absolute_difference_as_percent_of_the_mean_size": 38.3, "mean_absolute_difference_in_changes_between_members_as_percent_of_their_mean_size": 12.7}}}, {"quantity": "the saddle point's enthalpy over the separate reactants at 298 K, in kJ/mol", "methods_and_checks": ["Single points, in Gaussian bases, on PBE0-D3(BJ) structures, with shared vibrational and spin–orbit terms. CCSD(T) is in a triple-zeta basis, with MP2's correction to quadruple zeta. A member may never have been made. The check that follows covers only the members that are marked as within it. A check on 9 measured activation energies (of β-hydride elimination from alkyls of B, Al and Ga, and of the decay of SiH4, Si2H6 and GeH4) missed its marks, as only 5 gave a saddle in PBE0. With ωB97M-V added for such saddles, 9 of the same cases give one, and ωB97M-V is off by a mean of 10 kJ/mol (6.3%), and most on Si2H6, whose saddle lies under its products. Its changes between like molecules are 83% off, and too few are clear for a verdict. Any complex of the two reactants isn't calculated here. Where a Lewis acid meets a base such as NH3 or H2O, the barrier from their complex can be higher by 100 kJ/mol or more."], "members": [{"member": "WF4 (X = F)", "note": "The saddle is a singlet, and leads to products of that spin or to their complex. Reaching the triplet product needs a change of spin, and a saddle in that spin may lie lower. Oxidative addition followed by reductive elimination, a common path on a centre with d electrons to spare, wasn't searched. In ωB97M-V, the saddle is a mixture of spins (⟨S²⟩ is 0.43, against 0.00 for a pure singlet), and its energy isn't corrected for that.", "ωB97M-V": 53.0, "PBE0-D3(BJ)": 44.1, "r²SCAN-D4": 42.3, "ωB97M(2)": 60.2, "CCSD(T)": 63.8}, {"member": "WCl4 (X = Cl)", "note": "Oxidative addition followed by reductive elimination, a common path on a centre with d electrons to spare, wasn't searched.", "ωB97M-V": 77.1, "PBE0-D3(BJ)": 64.2, "r²SCAN-D4": 68.9, "ωB97M(2)": 76.3, "CCSD(T)": 80.9}, {"member": "WBr4 (X = Br)", "note": "Oxidative addition followed by reductive elimination, a common path on a centre with d electrons to spare, wasn't searched.", "ωB97M-V": 77.7, "PBE0-D3(BJ)": 61.0, "r²SCAN-D4": 69.3, "ωB97M(2)": 76.9, "CCSD(T)": 79.6}], "agreement": {"margin": 4.0, "all methods": {"on_each_member's_sign": {"agree": 3, "disagree": 0}, "on_each_pair's_order": {"agree": 2, "disagree": 0, "too_close_to_tell": 1}}, "PBE0-D3(BJ) against ωB97M-V": {"on_each_member's_sign": {"agree": 3, "disagree": 0}, "on_each_pair's_order": {"agree": 2, "disagree": 0, "too_close_to_tell": 1}, "mean_difference": -12.8, "mean_absolute_difference_as_percent_of_the_mean_size": 18.5, "mean_absolute_difference_in_changes_between_members_as_percent_of_their_mean_size": 31.6}, "r²SCAN-D4 against ωB97M-V": {"on_each_member's_sign": {"agree": 3, "disagree": 0}, "on_each_pair's_order": {"agree": 2, "disagree": 0, "too_close_to_tell": 1}, "mean_difference": -9.1, "mean_absolute_difference_as_percent_of_the_mean_size": 13.1, "mean_absolute_difference_in_changes_between_members_as_percent_of_their_mean_size": 10.1}, "ωB97M(2) against ωB97M-V": {"on_each_member's_sign": {"agree": 3, "disagree": 0}, "on_each_pair's_order": {"agree": 2, "disagree": 0, "too_close_to_tell": 1}, "mean_difference": 1.87, "mean_absolute_difference_as_percent_of_the_mean_size": 4.2, "mean_absolute_difference_in_changes_between_members_as_percent_of_their_mean_size": 32.4}, "CCSD(T) against ωB97M-V": {"on_each_member's_sign": {"agree": 3, "disagree": 0}, "on_each_pair's_order": {"agree": 2, "disagree": 0, "too_close_to_tell": 1}, "mean_difference": 5.5, "mean_absolute_difference_as_percent_of_the_mean_size": 7.9, "mean_absolute_difference_in_changes_between_members_as_percent_of_their_mean_size": 36.0}}}]}